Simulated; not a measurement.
{"formula": "Mo2CrB2", "space_group": "P4/mbm", "property": "electric field gradients and quadrupole couplings", "method": {"name": "r²SCAN", "program": "dft", "known_error": "In our tests on 74 crystals, none a known magnet or with a U, 83 quadrupole couplings lay typically 10% from the measured ones, but small ones can be far off, and in four salts with nearly degenerate d orbitals Fe's Mössbauer splittings were mostly 1.6 to 3 times too large."}, "notes": ["The gradients are for atoms at rest. Vzz is the tensor's principal value of largest size. A coupling is the size of eQVzz/h, for the isotope's tabulated quadrupole moment Q (Stone, IAEA, INDC(NDS)-0833, 2021).", "The gradients are those of the magnetic state, whose order, uneven filling of the orbitals or slight distortion can give a site a gradient or an asymmetry that the structure's symmetry forbids. Where it makes a site's atoms differ, the largest is given. An NQR line leaves out the hyperfine field of that order, which would split it.", "The remaining notes are on the crystal's structure and ground state.", "r²SCAN can give a metal moments that are too large, or that the real one lacks, and can choose the wrong order."], "caution": "Some of these results are doubtful; see the notes after them.", "values": {"sites": {"Mo": {"Vzz_1e21_V_per_m2": -0.88, "asymmetry": 0.63, "isotope": "95Mo", "quadrupole_coupling_size_MHz": 0.471, "highest_NQR_line_MHz": 0.132}, "Cr": {"Vzz_1e21_V_per_m2": 3.64, "asymmetry": 0.06, "isotope": "53Cr", "quadrupole_coupling_size_MHz": 13.2, "highest_NQR_line_MHz": 6.61}, "B": {"Vzz_1e21_V_per_m2": 0.16, "asymmetry": 0.25, "Vzz_axis": "at right angles to c (towards a neighbouring B)", "isotope": "11B", "quadrupole_coupling_size_MHz": 0.154, "highest_NQR_line_MHz": 0.078}}}, "structure": {"cell": {"a": 5.829, "c": 3.107}, "sites": [["Mo", "4g", 0.1775, 0.6775, 0], ["Cr", "2b", 0, 0, 0.5], ["B", "4h", 0.3866, 0.8866, 0.5]], "relaxed_in": "r²SCAN", "starting_structure": "a calculated one from the Materials Project"}, "ground_state": {"method": "r²SCAN", "program": "dft", "energy_above_hull_meV_per_atom": 0, "magnetic_order": "antiferromagnetic"}, "notes_on_the_results": {"notes": ["By Löwdin's projections, B's p orbital along the axis of Vzz holds 0.84 electrons, and the two across it 0.90 each on average. These counts move charge from anions to cations, so they compare only between sites with like neighbours, and to about 0.03 electron. In our tests an imbalance of under 0.2 electron followed the gradient poorly.", "At Mo and Cr, a coarser mesh of k-points may change the gradient by up to a quarter, or by 0.04 × 10²¹ V/m² where it is small."]}, "run_times": {"this_property": ["r²SCAN single point with electric field gradients, 2 runs (20 atoms, spin-polarised): 61 s (396 k-points) and 1.8 min (840 k-points) on 16 vCPUs (AMD EPYC).", "r²SCAN single point (20 atoms, 396 k-points, spin-polarised): 73 s on 16 vCPUs (AMD EPYC).", "Together these used 65 vCPU-minutes."]}}